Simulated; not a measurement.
{"formula": "AgBi4Te7", "space_group": "P-3m1", "property": "orbital make-up of the electronic states", "method": {"name": "r²SCAN+rVV10, with Löwdin's projections of the states", "program": "our DFT code", "known_error": "In our tests on 61 crystals, our DFT code and VASP agreed within 0.05 eV on a centre and 1 point on a share nine times in ten, but another choice of orbitals often changes a share by 10 to 60% of itself, and typically moves a centre by 0.1 eV, or by 0.3 for an early metal's d and 0.7 for a metal's p."}, "notes": ["Our DFT code projects the states on free atoms' orbitals, made orthogonal by Löwdin's method, and our own script averages over energy, so counts and shares are approximate.", "A shell's centre is the mean energy of the middle 80% of its filled states, over all its element's atoms, and its marks are the means around their 10% and 90% points. Its count includes its share of the bonds, so a formally empty shell has one too.", "Energies are from the Fermi level, and states are counted down to −12 eV, or −17 for Bi 6s, Bi 6p, Te 5s and Te 5p. A shell may have gaps between its marks, so its centre is a mean and needn't be a level. Weight in a distant band can pull a mark far out, and the centre too.", "Densities of states are of both spins, and are converged to about 5%, except beside narrow peaks and in dips. Those at the Fermi level are averaged over about 0.1 eV, so beside a steep edge they take in its tail.", "The rest of the states lies in shells that aren't named, such as most elements' outer s, or in no orbital, as between the atoms. Most metals' empty p shells aren't projected on, so their neighbours' counts and shares take in part of that weight.", "These states are calculated without spin–orbit coupling, which would split Bi 6p and Te 5p."], "structure": {"cell": {"a": 4.349, "c": 24.105}, "sites": [["Ag", "1a", 0, 0, 0], ["Bi", "2d", "1/3", "2/3", 0.1471], ["Bi", "2d", "1/3", "2/3", 0.4143], ["Te", "1b", 0, 0, 0.5], ["Te", "2c", 0, 0, 0.2203], ["Te", "2d", "1/3", "2/3", 0.6578], ["Te", "2d", "1/3", "2/3", 0.9351]], "relaxed_in": "r²SCAN+rVV10", "starting_structure": "a calculated one from the Alexandria database"}, "values": {"filled_shells": {"Ag 4d": {"electrons_per_atom": 9.8, "centre_eV": -4.03, "lower_mark_eV": -4.6, "upper_mark_eV": -2.8}, "Bi 6s": {"electrons_per_atom": 1.9, "centre_eV": -10.83, "lower_mark_eV": -12.9, "upper_mark_eV": -5.0}, "Bi 6p": {"electrons_per_atom": 2.6, "centre_eV": null, "lower_mark_eV": null, "upper_mark_eV": -1.6}, "Te 5s": {"electrons_per_atom": 1.9, "centre_eV": -10.74, "lower_mark_eV": -12.4, "upper_mark_eV": -7.3}, "Te 5p": {"electrons_per_atom": 4.4, "centre_eV": -2.29, "lower_mark_eV": -4.9, "upper_mark_eV": -0.5}}, "states_at_the_fermi_level_per_eV_per_atom": 0.56, "mean_states_per_eV_per_atom_in_ranges_from_the_fermi_level": {"−1.5 to 0 eV": 0.73, "−0.3 to 0 eV": 0.63, "0 to 0.3 eV": 0.28, "0 to 1.5 eV": 0.15}, "shares_at_the_fermi_level_percent": {"Te 5p": 80, "Bi 6s": 7, "Ag 4d": 6, "Bi 6p": 5, "Te 5s": 1, "the rest": 2}, "states_at_the_fermi_level_per_eV_per_atom_of_its_element": {"Ag 4d": 0.41, "Bi 6s": 0.12, "Bi 6p": 0.078, "Te 5s": 0.01, "Te 5p": 0.76}}, "ground_state": {"method": "r²SCAN+rVV10", "program": "our DFT code", "energy_above_hull_meV_per_atom": 26, "magnetic_order": "none"}, "notes_on_the_results": {"notes": ["Part of Bi 6p lies far down, among the s bands, which pull its lower mark down to −9.1 eV, and can pull its centre too, which comes out at −3.55 eV, so neither is given as a value.", "Within 1.5 eV of the Fermi level the density of states, per eV and atom and averaged over about 0.1 eV, is highest (0.96) at −0.95 eV. Unaveraged, it is under 0.002, as in a gap or a very light band, from about +0.18 to +0.98 eV.", "The remaining notes are on the crystal's structure and ground state.", "The ground state's Fermi level lies about 0.2 eV below a gap of about 0.8 eV, with 1 hole between them for every 12 atoms."]}, "run_times": {"this_property": ["Our DFT code, r²SCAN+rVV10 single point with density of states (12 atoms, 300 k-points, 867-point k-mesh for the density of states): 39 s on 16 vCPUs (AMD EPYC)."]}}